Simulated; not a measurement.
{"formula": "Sr2BiCoO6", "space_group": "I4/m", "property": "band gap", "method": {"name": "HSE06, without phonons or spin–orbit coupling, but for the values that name the coupling", "program": "dft", "known_error": "In our tests on 44 magnetic insulators of 3d metals, HSE06 missed the measured gap, mostly an edge of absorption, by 0.7 eV on average, and was usually too wide."}, "notes": ["Whether the gap is direct is judged in the zone of the magnetic cell, which is twice as large as the crystal's primitive cell and folds its bands.", "That is with the moments along c, and is only an estimate, since a magnet's band edges may be other states in the two methods.", "The remaining notes are on the crystal's structure and ground state.", "r²SCAN+U can choose the wrong magnetic order, or give one to a crystal that really has none."], "values": {"band_gap_eV": 2.01, "gap_type": "direct", "least_direct_gap_eV": 2.01, "band_gap_with_spin_orbit_eV": 2.0, "sizes_of_the_largest_moments_within_atomic_spheres_μB": {"Co": 3.03, "O": 0.12}}, "structure": {"cell": {"a": 5.724, "c": 8.042}, "sites": [["Sr", "4d", 0, 0.5, 0.25], ["Bi", "2a", 0, 0, 0], ["Co", "2b", 0, 0, 0.5], ["O", "4e", 0, 0, 0.2642], ["O", "8h", 0.2008, 0.3026, 0]], "relaxed_in": "r²SCAN+U (U = 2.3 eV on Co)", "starting_structure": "a calculated one from the Alexandria database"}, "ground_state": {"method": "r²SCAN+U", "program": "dft", "energy_above_hull_meV_per_atom": 36, "band_gap_eV": 1.03, "band_gap_with_spin_orbit_eV": 1.03, "magnetic_order": "antiferromagnetic"}, "notes_on_the_results": {"notes": ["The gap with spin–orbit coupling is HSE06's, less the 0.01 eV that the coupling takes from the gap in r²SCAN+U on this structure."]}, "run_times": {"this_property": ["HSE06 single point with band energies (20 atoms, 32 k-points, bands at 1 k-point, spin-polarised): 42 s on 16 vCPUs (AMD EPYC)."]}}